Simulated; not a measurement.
{"formula": "LaZn2Sb2", "space_group": "Cmcm", "property": "Bader charges", "method": {"name": "r²SCAN, with Bader's analysis of the density", "program": "our DFT code", "known_error": "In our tests on over 100 crystals, our DFT code's and VASP's mean charges of an element differed by 0.01 e in the median, and by about 0.3 e at most, in perchlorates, where our DFT code's match a calculation with all the electrons."}, "notes": ["Sites are numbered by element in the order of the structure's list, and are given only where an element's atoms differ by 0.05 e or more.", "A Bader charge is not an oxidation state: in a salt it's usually smaller, and in an alloy it also counts how the atoms share the space.", "Our own script averages the atoms' charges, and gives any maximum of the density on a bond between two like atoms of a non-metal or metalloid to those atoms.", "Electrons between the atoms, as in an electride, count as an atom's unless the density has a maximum there.", "The values leave out spin–orbit coupling."], "values": {"mean_charges_e": {"La": 1.48, "Zn": 0.11, "Sb": -0.84}, "charges_of_unlike_sites_e": {"Sb1": -1.11, "Sb2": -0.58}, "mean_basin_volumes_Å3": {"La": 23.4, "Zn": 16.8, "Sb": 32.5}}, "structure": {"cell": {"a": 4.274, "b": 26.54, "c": 4.301}, "sites": [["La", "4c", 0, 0.1518, 0.25], ["Zn", "4c", 0, 0.5343, 0.25], ["Zn", "4c", 0, 0.973, 0.25], ["Sb", "4c", 0, 0.3936, 0.25], ["Sb", "4c", 0, 0.75, 0.25]], "relaxed_in": "r²SCAN", "starting_structure": "a calculated one from the Alexandria database"}, "ground_state": {"method": "r²SCAN", "program": "our DFT code", "energy_above_hull_meV_per_atom": 118, "magnetic_order": "none"}, "run_times": {"this_property": ["Our DFT code, r²SCAN single point with Bader charges (10 atoms, 480 k-points): 16 s on 16 vCPUs (Intel Xeon)."]}}